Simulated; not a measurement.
{"formula": "K5AgO2Se", "space_group": "P4/mmm", "property": "spin–orbit splittings at the band edges", "method": {"name": "r²SCAN with spin–orbit coupling", "program": "dft", "known_error": "In our tests on 11 semiconductors with no atom heavier than tellurium, r²SCAN's split-off energies were typically 5% under the measured ones (in Carrier and Wei, arXiv:cond-mat/0403409), while its gaps are usually too narrow, and its spin splittings have had only one test against measurement (Sakano et al., arXiv:1205.3005)."}, "notes": ["The bands, and so the gap, were made self-consistent with spin–orbit coupling, with no atom moved.", "The crystal has an inversion, which with time reversal keeps every level twofold, so no band's spins are split.", "The remaining notes are on the crystal's structure and ground state.", "r²SCAN+rVV10 puts Cu's and Ag's filled d levels too high, so such a compound's gap is typically 0.6 to 1.1 eV too narrow, and can close."], "values": {"r²SCAN_gap_without_the_coupling_eV": 1.88, "r²SCAN_gap_with_the_coupling_eV": 1.84, "valence_top_at": "Z", "conduction_bottom_at": "X", "valence_spin_splitting_meV": 0, "valence_spin_splitting_coefficient_α_eV_Å": 0, "conduction_spin_splitting_meV": 0, "conduction_spin_splitting_coefficient_α_eV_Å": 0}, "structure": {"cell": {"a": 5.222, "c": 9.167}, "sites": [["K", "1a", 0, 0, 0], ["K", "4i", 0, 0.5, 0.2457], ["Ag", "1b", 0, 0, 0.5], ["O", "2g", 0, 0, 0.2815], ["Se", "1c", 0.5, 0.5, 0]], "relaxed_in": "r²SCAN+rVV10", "starting_structure": "a calculated one from the Open Quantum Materials Database"}, "ground_state": {"method": "r²SCAN+rVV10", "program": "dft", "energy_above_hull_meV_per_atom": 0, "magnetic_order": "none"}, "notes_on_the_results": {"notes": ["Without the coupling, neither edge is a threefold level that lies clear of the other bands, so no split-off energy is given."]}, "run_times": {"this_property": ["r²SCAN single point, 2 runs (9 atoms): 10 s (36 k-points) and 10 s (150 k-points) on 4 vCPUs (Intel Xeon).", "r²SCAN single point with band energies, 2 runs (9 atoms, 36 k-points): 8 s (bands at 17 k-points) and 19 s (bands at 45 k-points) on 4 vCPUs (Intel Xeon).", "r²SCAN+SOC single point with band energies (9 atoms, 36 k-points, with a search for the band edges over many further k-points): 8 s on 16 vCPUs (AMD EPYC).", "Together these used 5.3 vCPU-minutes."]}}